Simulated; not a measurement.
{"formula": "Ca2Mn2O5", "space_group": "Pbam", "property": "Bader charges", "method": {"name": "r²SCAN+U (U = 1.7 eV on Mn), with Bader's analysis of the density", "program": "our DFT code", "known_error": "In our tests on over 100 crystals, our DFT code's and VASP's mean charges of an element differed by 0.01 e in the median, and by about 0.3 e at most, in perchlorates, where our DFT code's match a calculation with all the electrons."}, "notes": ["A Bader charge is not an oxidation state: in a salt it's usually smaller, and in an alloy it also counts how the atoms share the space.", "Our own script averages the atoms' charges, and gives any maximum of the density on a bond between two like atoms of a non-metal or metalloid to those atoms.", "The remaining notes are on the crystal's structure and ground state.", "In our tests on oxides, the gap in r²SCAN with a U missed measured ones by 0.5 eV on average, and was about as often too wide as too narrow.", "r²SCAN+U can choose the wrong magnetic order, or give one to a crystal that really has none."], "values": {"mean_charges_e": {"Ca": 1.6, "Mn": 1.74, "O": -1.33}, "mean_basin_volumes_Å3": {"Ca": 11.4, "Mn": 8.7, "O": 12.6}}, "structure": {"cell": {"a": 5.409, "b": 10.117, "c": 3.766}, "sites": [["Ca", "4g", 0.1817, 0.1368, 0], ["Mn", "4h", 0.2138, 0.3851, 0.5], ["O", "2b", 0, 0, 0.5], ["O", "4g", 0.2113, 0.3974, 0], ["O", "4h", 0.0808, 0.711, 0.5]], "relaxed_in": "r²SCAN+U (U = 1.7 eV on Mn)", "starting_structure": "a calculated one from the Materials Project"}, "ground_state": {"method": "r²SCAN+U", "program": "our DFT code", "energy_above_hull_meV_per_atom": 33, "magnetic_order": "antiferromagnetic"}, "run_times": {"this_property": ["Our DFT code, r²SCAN+U single point with Bader charges (36 atoms, 96 k-points, spin-polarised): 41 s on 16 vCPUs (AMD EPYC)."]}}